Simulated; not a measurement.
{"formula": "NiSeO4", "space_group": "Pmn2_1", "property": "altermagnetism and spin splitting", "method": {"name": "r²SCAN+U (U = 2.4 eV on Ni)", "program": "dft", "known_error": "Its classing of a given order agreed with a second analysis for all 137 antiferromagnets in our tests, so it is as sure as the calculated order and structure."}, "notes": ["In the calculated order, spins are opposed in all of the Ni–Ni pairs at 3.80 Å and in none at 4.77 Å. The real crystal's pattern can be another.", "The remaining notes are on the crystal's structure and ground state.", "In our tests on oxides of divalent Mn or Ni, the gap in r²SCAN with a U was mostly too narrow, by up to 1.8 eV.", "r²SCAN+U can choose the wrong magnetic order, or give one to a crystal that really has none."], "values": {"is_altermagnet": false, "largest_spin_moment_within_a_sphere_μB": 1.73, "best_other_order_less_best_altermagnet_meV_per_magnetic_atom": -5.2}, "structure": {"cell": {"a": 5.84, "b": 4.914, "c": 4.773}, "sites": [["Ni", "2a", 0, 0.0447, 0], ["Se", "2a", 0, 0.6516, 0.4249], ["O", "2a", 0, 0.3392, 0.319], ["O", "2a", 0, 0.685, 0.7644], ["O", "4b", 0.2183, 0.8251, 0.2802]], "relaxed_in": "r²SCAN+U (U = 2.4 eV on Ni)", "starting_structure": "a calculated one from the Alexandria database"}, "ground_state": {"method": "r²SCAN+U", "program": "dft", "energy_above_hull_meV_per_atom": 56, "magnetic_order": "antiferromagnetic"}, "notes_on_the_results": {"notes": ["It isn't an altermagnet, since a translation takes one spin's atoms to the other's, which makes the two spins' bands the same at every k-point. Of the orders that were searched, the best altermagnet lies 5.2 meV per Ni higher. That compares the best order of each sort on the structure and k-points of the search's rougher runs, and so leaves out what each gains by relaxing.", "The remaining notes are on the crystal's structure and ground state.", "The crystal lies 56 meV per atom above another structure of this formula, a measured one (COD 1537319) in space group Cmcm."]}}